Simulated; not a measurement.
{"formula": "P2Se2O9", "space_group": "Cc", "property": "vacancy", "of": {"defect": "Se vacancy", "site": ["Se", "4a", 0.0278, 0.4627, 0.0449], "charge": 0}, "method": {"name": "r²SCAN supercell, relaxed in a fixed cell", "program": "dft", "known_error": "In 25 pure metals the vacancy's energy was 0.3 eV from the measured one on average and up to 1.1 eV off, and five vacancies other than O's in compounds with a gap were 0.2 to 1.1 eV too low; no alloy or metallic compound was checked, and of magnetic compounds only two oxides, whose O vacancies were 0.3 and 0.9 eV too high."}, "notes": ["Those differ slightly, which adds to the error of any difference between the runs, and can by itself fail a check.", "It is in a supercell of 78 atoms that repeats every 10.2 Å.", "In the compound the chemical potential of Se is at most its element's, and wherever it is lower, the vacancy costs less by as much.", "Only the neutral defect was calculated, though in a crystal with a gap a charged one may cost less.", "An element's sites are numbered in the order in which the structure lists them.", "The remaining notes are on the crystal's structure and ground state.", "The gap in r²SCAN is typically 20 to 30% too narrow, by our tests."], "structure": {"cell": {"a": 5.175, "b": 13.237, "c": 9.312, "beta": 103.19}, "sites": [["P", "4a", 0, 0.0973, 0], ["P", "4a", 0.066, 0.1876, 0.5842], ["Se", "4a", 0.0278, 0.4627, 0.0449], ["Se", "4a", 0.2495, 0.1985, 0.2936], ["O", "4a", 0.01, 0.204, 0.9454], ["O", "4a", 0.0151, 0.1863, 0.4085], ["O", "4a", 0.0384, 0.2922, 0.6418], ["O", "4a", 0.0669, 0.0952, 0.1736], ["O", "4a", 0.1979, 0.027, 0.947], ["O", "4a", 0.2181, 0.4466, 0.4419], ["O", "4a", 0.3513, 0.1473, 0.6399], ["O", "4a", 0.3644, 0.3861, 0.1244], ["O", "4a", 0.4888, 0.1071, 0.3776]], "relaxed_in": "r²SCAN", "starting_structure": "a guess, made by putting other elements into another crystal's structure, and relaxing or resizing it with learned potentials"}, "values": {"formation_energy_with_its_atom_put_in_its_element_eV": 4.6, "the_same_with_no_atom_moved_eV": 7.89, "element_as": "trigonal Se (space group P3_121)", "change_of_net_moment_muB": 2.0}, "ground_state": {"method": "r²SCAN", "program": "dft", "energy_above_hull_meV_per_atom": 36, "magnetic_order": "none"}, "notes_on_the_results": {"notes": ["Of the sites that DFT relaxed, the cheapest is Se1.", "Relaxing moves the nearest atoms: 5 O by between 0.85 Å inwards and 0.45 Å outwards. The distances that shorten by 0.4 Å or more, to under 3.6 Å, are 1 O–O from 2.51 to 1.19 Å, 1 O–P from 3.32 to 1.62 Å, 1 O–Se from 3.02 to 2.34 Å, 1 P–P from 3.82 to 2.86 Å, 1 O–Se from 3.07 to 2.53 Å, 1 O–Se from 3.07 to 2.67 Å and 18 more, which may include new bonds. Further out, 1 P and 1 O move by 0.9 Å.", "The crystal's gap in r²SCAN is 3.38 eV, and the vacancy leaves 1.0 empty states in it, about 1.4 eV above the valence band, and 1.0 empty states in it, about 2.1 eV above the valence band, and 1.0 empty states in it, about 3.0 eV above the valence band. Further empty levels lie down to about 0.1 eV under the conduction band.", "One Se lies 6.2 Å away, about as far as the supercell reaches, yet its bond to one O, which is 5.0 Å from the defect, goes from 2.01 to 2.12 Å. So the distortion may be that of the defect and its copies together, and a lone one's may differ. A learned potential (PET-OMat) gave DFT its first guess. It also pushed the atoms around this vacancy to look for other minima, and the lowest that it reached in that way led DFT to a higher form. Ten further starting structures for DFT, on one of the sites, had a new bond or two between the vacancy's anions, or one anion moved into the empty site. Those gave no clearly lower form. The lowest form with a new pair of O that had no moment was also relaxed with spin started on those atoms. As that spin died, it was relaxed again with its net moment held at first. That gave the lowest form. Such a starting structure might lower another site too. Such a search can miss a still lower form. Also relaxed: Se1 from a pushed guess, 0.08 eV higher (its largest move is O's 1.62 Å and its shortest new contact is O–O at 1.24 Å); Se1 from a starting structure with an anion in the empty site, 0.24 eV higher (its largest move is O's 2.25 Å and its shortest new contact is O–O at 1.21 Å); Se1 from a starting structure with an anion in the empty site, 0.46 eV higher (its largest move is O's 1.90 Å and its shortest new contact is O–O at 1.22 Å); Se1 from a starting structure with an anion in the empty site, 1.05 eV higher; Se1 from a starting structure with bonded anions, 1.20 eV higher; Se1 from a starting structure with bonded anions, 1.33 eV higher; Se1 from a starting structure with bonded anions, 2.12 eV higher; Se1 from the undistorted crystal, 2.69 eV higher. Part of that comparison is only on the relaxation's coarser k-points. A further site was relaxed only with that potential, which can't rule out Se2."]}, "run_times": {"this_property": ["The learned potential PET-OMat, relaxations of a supercell with a vacancy (77 atoms, 2 defect positions): 4.7 min on 16 vCPUs (AMD EPYC).", "r²SCAN relaxation in a fixed cell, 16 runs (77 atoms, 9 k-points): from 42 s (13 steps) to 4.5 min (20 steps) on 16 vCPUs, summing to 30 min.", "r²SCAN single point, 33 runs (77 atoms): from 22 s (9 k-points) to 1.8 min (9 k-points, spin-polarised) on 16 vCPUs, summing to 22 min.", "r²SCAN single point, 2 runs (26 atoms): 22 s (27 k-points) and 24 s (48 k-points) on 4 vCPUs (Intel Xeon).", "r²SCAN single point (77 atoms, 9 k-points, spin-polarised): 2.2 min on 16 vCPUs (AMD EPYC).", "r²SCAN relaxation in a fixed cell, 5 runs (77 atoms, 9 k-points, spin-polarised): from 39 s to 28 min (both of those: 2 steps) on 16 vCPUs (Intel Xeon), summing to 36 min.", "r²SCAN relaxation in a fixed cell (78 atoms, 9 k-points, 10 steps): 3.0 min on 4 vCPUs (Intel Xeon).", "r²SCAN single point, 7 runs (77 atoms, spin-polarised): from 3.0 min to 9.0 min (both of those: 9 k-points) on 4 vCPUs (Intel Xeon), summing to 37 min.", "Together these used 28 vCPU-hours.", "Its runs, timed or not, include those on the perfect crystal, but not any shared ones behind its element's energy."]}}